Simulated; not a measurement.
{"what": "Modifying a surface, as before an etch: 2 N replaced by 3 O, on a rearranged form of bare β-Si₃N₄(0001)", "coverage": "1 exchange in the cell, which is 0.7 per nm², or 1/3 for each (1×1) cell of the unreconstructed face", "series": "The coverage changes, through 1, 2, 3, 4, 6 and 8 in the cell.", "method": "Plane-wave PAW DFT in our DFT code, with a smooth cutoff centred on 570 eV, a Γ-centred 2×2 mesh, a dipole correction, and Gaussian smearing of 0.02 eV, extrapolated to zero. Slabs and gases were relaxed in r²SCAN+rVV10. RPBE, rev-vdW-DF2 and HSE06 are single points on the r²SCAN+rVV10 structures and lattice, and of those only rev-vdW-DF2 has dispersion. The cell keeps the untreated lattice, so a modified layer can be strained. Energies have no zero-point, thermal or spin–orbit terms, and none is a barrier. Each slab's energy had a search for lower electronic states, spin-polarised ones included (a lighter one in HSE06). Each gas is the lowest of a few shapes, in each functional's own lowest spin, which needn't be the measured ground state.", "starting_surface": "H₁₈N₆₀Si₄₅, over 149.9 Å². The slab was cut from the bulk crystal, with five atomic planes. Its lowest layers are held at the bulk's places, and their cut bonds are capped with H. Its top was annealed with the learned potential PET-MAD-S 1.6, and r²SCAN+rVV10 then chose among several forms. This is the cleaved face, whose threefold Si and twofold N atoms have states in the gap. The crystal's own narrow channels run straight through the slab, to its held back. All that, and any count in its name, describes the surface as it was first made. A further search with nothing added, on learned potentials and then in DFT, found a rearranged form, which is the start here. Its energy against the first, in eV a cell, is -1.51 in r²SCAN+rVV10, -1.93 in RPBE and -1.71 in rev-vdW-DF2. Back bonds broken: 3 Si–N. New ones: 9 Si–N. Pairs of tetrahedra that share an edge, which may be unusually reactive: 9, against 0 at first. Atoms other than H, N, O, S and halogens that lie over 1.2 Å from the first places that they best match: 3 Si (up to 2.2 Å). A real surface needn't have this form.", "search": "Basin hopping with short anneals, on the learned potentials PET-MAD-XS and PET-MAD-S (1.6), which have no spin, tried 5,019 structures, with the added atoms on the surface, in its bonds and beneath it. The lowest from a search that began on the surface as it was first made was a start and a candidate too. The lowest structures at a neighbouring coverage (after a further search) were also tried here, first on a learned potential. The structure shown was missed by this coverage's own search, and found by a further search from a neighbouring coverage's lowest. The surface's own atoms could move, but none was added or lost beyond the exchange, which fixes only the net composition. A structure didn't count if a molecule had come off, if two like added atoms had bonded, if one lay among the held atoms, or if it stood over 6 Å above the starting top. DFT calculated 22 of them and relaxed 13, with PET-MAD-S choosing the optimiser's steps. The lowest in this cell needn't be the real surface's form, nor one that it can reach.", "known_errors": "This surface's values haven't been checked against measurements. On elemental metals, r²SCAN+rVV10 overbound 14 measured adatoms by a mean 12% of their bonds (0.41 eV), and RPBE erred by 5%. Against nine measured enthalpies of reactions among main-group gases, the bare electronic energies were off by a mean 2% (0.16 eV) in r²SCAN+rVV10, 8% in RPBE, 5% in rev-vdW-DF2 and 2% in HSE06. Against four of tungsten's fluorides, which also lack spin–orbit coupling, r²SCAN+rVV10 overbound by a mean 7% (0.9 eV). Removal energies haven't been checked against measurements, and aren't etch rates. They can jump by several eV between coverages, with how well the hole heals. Of about 1,600 whose remaining atoms another calculation also reached, a fifth were over 10% lower with the rest in its lowest known form. RPBE's removal energies can be far below the others'. In one test each on Si, TiN and HfO₂, relaxing the slabs in RPBE at its own volume raised them by 1, 5 and 19% (up to 0.65 eV), which closed under a fifth of that difference. A second search, twice as hard and from another seed, ended over 0.05 eV a cell above or below the first in 3 of 78 plain overlayers, and in 33 of 76 rebuilt layers. Those 33 differed by a median 3% of the mean reaction energy (0.04 eV), and four by over 10%. On the same structures and one k-point, VASP differed from our DFT code by a mean 0.7% in both 173 reaction energies (0.01 eV) and 100 removal energies (0.03 eV). Lower structures can still have been missed. A rebuilt layer's shift of levels depends on the structure that its search ended in, which all the methods share. In 76 such layers a second search moved it by a mean 22% (0.24 eV) in r²SCAN+rVV10, and by up to 2 eV, with a change of sign. It moved 78 plain overlayers' shifts by a mean 4%, and seven of those by 0.05 to 0.5 eV.", "reaction_energies_eV (negative is downhill)": [{"reaction": "2 N(surface) + 3 H₂O(g) → 3 O(surface) + 2 NH₃(g)", "methods_on_its_sign": "they agree"}, {"reaction": "2 N(surface) + 3/2 O₂(g) → 3 O(surface) + N₂(g)", "methods_on_its_sign": "they agree"}], "levels_eV": {"about": "The edges are the highest filled and lowest empty levels on the mesh, from the vacuum over the top face. The whole slab's are often states of its untreated back, so the upper half's take only levels with a third or more of their weight above about the starting slab's middle, and can jump by 1 eV or more as a level crosses that share. They are a thin slab's, which may be surface states, and aren't the bulk's ionisation energy or electron affinity.", "edges": {"r²SCAN+rVV10": {"before": {"whole_slab": [-6.38, -3.11], "upper_half": [-6.38, -3.11]}, "after": {"whole_slab": [-6.42, -4.29], "upper_half": [-6.42, -4.29]}}, "HSE06": {"before": {"whole_slab": [-6.97, -2.82], "upper_half": [-6.97, -2.82]}, "after": {"whole_slab": [-7.04, -3.98], "upper_half": [-7.04, -3.98]}}}, "rise_of_the_vacuum_level_over_the_held_atoms'_potential": {"RPBE": 0.53, "rev-vdW-DF2": 0.52, "HSE06": 0.58}}, "other_structures": {"others_that_r²SCAN+rVV10_relaxed_to_within_0.01_to_0.2_eV_a_cell": 0, "some_with_other_sites_or_bonds (which needn't be the next lowest)": [{"r²SCAN+rVV10_energy_above_this_one_eV_a_cell": 0.41, "added_atoms": "3 O bonded to 2 Si. Broken bonds of the surface's own: 0."}, {"r²SCAN+rVV10_energy_above_this_one_eV_a_cell": 0.46, "added_atoms": "3 O bonded to 2 Si. Broken bonds of the surface's own: 1. New ones: 1."}]}, "structure": {"about": "Relaxed in r²SCAN+rVV10, in Cartesian Å, and without its 39 deepest atoms.", "cell": [[13.158, 0.0, 0.0], [-6.579, 11.395, 0.0], [0.0, 0.0, 27.0]], "added": ["O 10.81 0.99 10.17", "O -2.44 6.38 8.78", "O 8.51 5.03 7.41"], "others": ["N 4.12 4.41 10.28", "N 2.63 2.03 10.05", "Si 4.04 2.79 9.97", "N -4.60 8.30 9.45", "N 8.18 0.20 9.43", "N 5.43 2.07 9.20", "Si 3.42 5.28 9.12", "Si 9.59 1.15 9.11", "N -0.42 9.73 9.06", "N 2.34 6.49 9.02", "N 5.74 10.27 9.02", "Si 11.91 0.57 8.98", "Si 1.58 1.37 8.98", "Si 7.13 1.62 8.93", "Si 7.49 9.53 8.91", "N 8.60 2.58 8.90", "N -4.83 10.99 8.87", "Si 1.13 10.07 8.86", "N -0.10 1.87 8.80", "Si -3.25 7.80 8.73", "N 10.89 3.81 7.79", "N 10.67 0.81 7.75", "Si 2.60 7.48 7.71", "N 4.40 7.81 7.71", "N 2.00 9.13 7.68", "Si -1.23 9.89 7.63", "Si -0.66 3.12 7.63", "Si -1.68 5.44 7.62", "Si 5.26 9.34 7.60", "Si 9.20 3.53 7.59", "N -2.21 11.32 7.56", "N 4.34 5.04 7.55", "Si 5.06 1.48 7.53", "N -0.04 4.83 7.50", "N -2.40 8.64 7.50", "Si -3.89 11.22 7.44", "N 6.86 8.81 7.44", "N 2.23 1.47 7.36", "N 6.73 1.25 7.33", "Si 5.23 6.43 7.29", "Si 1.09 5.22 6.19", "N 2.09 6.69 6.18", "N 2.20 3.89 6.18", "Si 3.91 4.04 6.15", "Si 10.46 0.20 6.14", "N 4.63 2.46 6.13", "N 8.79 7.51 6.13", "N -0.25 9.88 6.12", "N 4.68 10.06 6.12", "Si 8.11 5.94 6.12", "Si 1.48 9.79 6.11", "N -1.97 6.22 6.10", "N 6.38 6.20 6.09", "N -0.18 2.43 6.09", "N 8.79 2.75 6.08", "Si 1.56 2.27 6.06", "N 2.18 11.36 6.05", "Si 7.78 8.91 6.05", "Si -2.67 7.78 6.05", "N -4.40 10.33 6.05", "Si 7.77 1.35 6.03", "Si 5.06 1.59 4.65", "Si 5.06 9.19 4.65", "Si -1.52 5.39 4.65", "Si -3.91 11.18 4.65", "Si 2.67 7.38 4.65", "Si 9.25 3.59 4.65", "Si -1.15 10.02 4.65", "Si 5.43 6.22 4.65", "Si -1.15 2.42 4.65", "N 4.39 0.00 4.65", "N 4.39 7.60 4.65", "N -2.19 3.80 4.65", "N 0.20 5.20 4.65", "N 6.78 1.41 4.65", "N 6.78 9.00 4.65", "N 1.97 1.37 4.65", "N 1.97 8.97 4.65", "N 8.55 5.17 4.65", "N 4.41 4.82 4.65", "N 10.98 1.02 4.65", "N -2.17 8.62 4.65"]}, "run_times": ["r²SCAN+rVV10 relaxation of the starting surface in our DFT code, with other functionals' single points, 2 runs (123 atoms): 472 to 1,099 s each on 16 vCPUs (AMD EPYC, Intel Xeon).", "r²SCAN+rVV10 relaxations of a gas in our DFT code, with other functionals' single points, 4 runs (2 to 4 atoms): 56 to 800 s each on 8 vCPUs (AMD EPYC).", "relaxations with the treatment undone, on the learned potential PET-MAD-S (1.6): 179 s on 16 vCPUs (AMD EPYC 9755).", "HSE06 single points in our DFT code, from r²SCAN+rVV10's states, 2 runs (123 to 124 atoms): 32 to 33 s each on one H100.", "basin hopping on the learned potentials PET-MAD-XS and PET-MAD-S (1.6), 5 runs (124 atoms): 1,131 to 2,221 s each on 16 vCPUs (AMD EPYC, Intel Xeon).", "r²SCAN+rVV10 relaxations of a coverage's candidates in our DFT code, with other functionals' single points, 2 runs (124 atoms): 1,067 to 3,540 s each on 16 vCPUs (AMD EPYC 9755, Intel Xeon).", "relaxations with a learned potential, and not DFT, 2 runs (124 atoms): 1 to 2 s each on one shared H100."]}